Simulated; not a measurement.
{"formula": "BaSi2", "space_group": "P4_332", "property": "band gap", "method": {"name": "HSE06, without phonons or spin–orbit coupling, but for the values that name the coupling", "program": "dft"}, "notes": ["HSE06's band edges were sought on its k-mesh, at points where the ground state's bands lie at or near their edges, and where its own levels pointed to a narrower gap. So a place that symmetry doesn't fix is usually taken from those bands, and is only rough.", "The change that spin–orbit coupling makes to the gap is from HSE06 made self-consistent with it.", "Coordinates of k are in the reciprocal axes of the conventional cell.", "The remaining notes are on the crystal's structure and ground state.", "A real form can lie above another if it is made at high pressure or temperature. DFT can also misrank two forms, as r²SCAN puts rutile above anatase, and hcp Co above bcc."], "caution": "The crystal's structure or ground state is in some doubt; see the notes after the results.", "values": {"band_gap_eV": 0.37, "gap_type": "direct", "valence_top_at": "near k = (0.26, 0, 0)", "conduction_bottom_at": "near k = (0.26, 0, 0)", "least_direct_gap_eV": 0.37, "band_gap_with_spin_orbit_eV": 0.36, "least_direct_gap_with_spin_orbit_eV": 0.36}, "measured": ["Measured on BaSi2 (orthorhombic BaSi2 type, Pnma): band gap 1.3 eV (300 K, indirect).", "Measured on BaSi2 (Pnma): band gap 1.24 eV (diffuse reflectance).", "Measured on BaSi2 (orthorhombic, BaSi2 type, Pnma): band gap 1.3 eV (300 K, indirect; one of two listed values).", "Measured on BaSi2 (Pnma): smallest direct gap 1.39 eV (film, 500 nm, 295 K, direct absorption edge from photocurrent spectrum)."], "structure": {"cell": {"a": 6.74}, "sites": [["Ba", "4a", 0.125, 0.125, 0.125], ["Si", "8c", 0.4178, 0.4178, 0.4178]], "relaxed_in": "r²SCAN", "starting_structure": "a calculated one from the Materials Project"}, "ground_state": {"method": "r²SCAN", "program": "dft", "energy_above_hull_meV_per_atom": 21, "band_gap_eV": 0.18, "magnetic_order": "none"}, "notes_on_the_results": {"notes": ["The remaining notes are on the crystal's structure and ground state.", "The crystal lies 21 meV per atom above another structure of this formula, one from the Materials Project in space group Pnma."], "on_the_method": {"known_error": "In our tests on 27 semiconductors to which it gave under 1 eV, HSE06 missed the measured gap by 0.2 eV on average."}}, "run_times": {"this_property": ["HSE06 single point with band energies, 3 runs (12 atoms, 54 k-points): from 18 s (bands at 3 k-points) to 31 s (bands at 6 k-points) on 16 vCPUs (AMD EPYC), summing to 76 s.", "r²SCAN+SOC single point with band energies (12 atoms, 54 k-points, with a search for the band edges over many further k-points): 14 s on 16 vCPUs (AMD EPYC).", "HSE06+SOC single point with band energies, 3 runs (12 atoms, 54 k-points): from 2.5 min (bands at 1 k-point) to 4.3 min (bands at 6 k-points) on 16 vCPUs (AMD EPYC), summing to 11 min.", "Together these used 3.4 vCPU-hours."]}}